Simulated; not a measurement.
{"formula": "MgAs2O4", "space_group": "P4_2/mbc", "property": "refractive index and optical absorption", "method": {"name": "r²SCAN by independent particles, moved to HSE06's gap, without excitons, local fields, phonons or spin–orbit coupling", "program": "dft", "known_error": "In our tests on 54 crystals with direct gaps over 1.2 eV, it missed the refractive index measured below the gap by 3% on average, while Abbe numbers were about a quarter too high, and absorption near the edge was often only half the measured."}, "notes": ["The remaining notes are on the crystal's structure and ground state.", "The gap in r²SCAN is typically 20 to 30% too narrow, by our tests."], "caution": "The crystal's structure or ground state is in some doubt; see the notes after the results.", "structure": {"cell": {"a": 8.304, "c": 5.684}, "sites": [["Mg", "4d", 0, 0.5, 0.25], ["As", "8h", 0.1709, 0.187, 0], ["O", "8g", 0.1838, 0.6838, 0.25], ["O", "8h", 0.1313, 0.3907, 0]], "relaxed_in": "r²SCAN", "starting_structure": "a calculated one from the Alexandria database"}, "values": {"refractive_index_at_long_wavelengths": 1.9, "electronic_permittivity": 3.62, "refractive_index_at_589_nm": 1.95, "refractive_index_at_589_nm_by_polarisation": {"across c": 1.91, "along c": 2.03}, "birefringence_at_long_wavelengths": 0.11, "birefringence_at_589_nm": 0.122, "abbe_number": 27, "onset_of_direct_absorption_at_1_per_μm_eV": 4.4, "onset_above_band_gap_eV": 0.24, "onset_of_direct_absorption_at_10_per_μm_eV": 4.81, "direct_absorption_at_589_nm_per_μm": 0, "efficiency_of_an_ideal_solar_cell_0.5_μm_thick_by_direct_absorption_percent": 0.0}, "ground_state": {"method": "r²SCAN", "program": "dft", "energy_above_hull_meV_per_atom": 0, "magnetic_order": "none"}, "notes_on_the_results": {"notes": ["Every transition is moved up by 0.80 eV, which makes the least direct gap 4.16 eV, as in HSE06. That is also its band gap.", "The transition across r²SCAN's least direct gap, at Γ, is forbidden or nearly so: its Kane energy 2|p|²/m is under 0.01 eV. The first transition at that point whose mean Kane energy is 1 eV or more lies 0.22 eV higher.", "Some polarisation reaches 1 per μm at 4.39 eV, and at 4.69 eV all of them do, a spread of 0.30 eV. By axis, it is first reached at 4.39 eV across c and 4.69 eV along c.", "Up to 11 eV, the mean ε₂, smoothed, has peaks of 5.1 at 6.1 eV and 4.6 at 10.4 eV.", "The onsets share the error of HSE06's gap. In our tests on crystals other than halides to which it gave 4 to 6 eV, HSE06 missed 14 measured band gaps by 0.4 eV on average, nearly always too narrow, and 28 edges of absorption by as much, either way.", "The remaining notes are on the crystal's structure and ground state.", "Learned potentials relaxed some other structures of this formula and put them higher, and DFT didn't calculate them, so one may still be lower."]}, "run_times": {"this_property": ["HSE06 single point (28 atoms, 16 k-points): 28 s on 16 vCPUs (AMD EPYC).", "r²SCAN single point with independent-particle optics, 2 runs (28 atoms, 54 k-points): 32 s (1 k-point for the optics, 44 empty bands) and 10 min (84 empty bands) on 4 vCPUs (AMD EPYC).", "Together these used 50 vCPU-minutes."]}}